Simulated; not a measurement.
{"formula": "K2S", "space_group": "Fm-3m", "property": "relaxed structure and ground state", "method": {"name": "PBEsol", "program": "dft", "in_general": "The crystal is relaxed with density functional theory in a plane-wave PAW code, using PBEsol, a GGA functional, with spin. DFT starts from a learned potential's guess (PET-MAD or PET-OMat) where that lies near the starting structure, and from the starting structure too where the guess goes far. A few collinear magnetic orders are tried wherever a moment survives, and the relaxation keeps the starting symmetry unless such an order lowers it. All this is at 0 K, for perfectly ordered crystals, without zero-point energy, spin–orbit coupling, a Hubbard U or long-range dispersion forces."}, "values": {"volume_Å3_per_atom": 32.9, "density_g_per_cm3": 1.86, "formation_energy_eV_per_atom": -1.081, "band_gap_eV": 2.35, "least_direct_gap_eV": 2.58, "magnetic_order": "none"}, "structure": {"cell": {"a": 7.336}, "sites": [["K", "8c", 0.25, 0.25, 0.25], ["S", "4a", 0, 0, 0]], "relaxed_in": "PBEsol", "starting_structure": "a measured one from the Crystallography Open Database", "before_relaxation": {"space_group": "Fm-3m", "cell": {"a": 7.391}, "sites": [["K", "8c", 0.25, 0.25, 0.25], ["S", "4a", 0, 0, 0]]}}, "measured": ["Measured at an unlisted temperature: a = 7.391 Å (Zintl et al., Zeitschrift für Elektrochemie und angewandte physikalische Chemie 40, 588, 1934; COD 1011375). Cells that old were often given in kX units, and so may be 0.2% too short. The relaxed volume is 2.2% smaller."], "notes_on_the_results": {"notes": ["Relaxed K₂S: space group Fm-3m, 3 atoms in the primitive cell, 32.90 Å³ per atom, 1.86 g/cm³", "Neighbours: K has 4 S at 3.18 Å [KS₄ tetrahedron]. S has 8 K at 3.18 Å [SK₈ cube]. The shortest K–K distance is 3.67 Å.", "Formation energy: −1.081 eV per atom, from bcc K (space group Im-3m) and orthorhombic S₈ (space group Fddd).", "Magnetism: no moments survive from a start with parallel spins.", "Band gap (PBEsol): 2.35 eV, indirect, from X to Γ. The least direct gap is 2.58 eV, at Γ."]}, "run_times": {"this_calculation": ["PBEsol single point, 2 runs (3 atoms): 1 s (5×5×5 k-mesh, spin-polarised) and 1 s (7×7×7 k-mesh) on 4 vCPUs (AMD EPYC).", "PBEsol relaxation (3 atoms, 5×5×5 k-mesh, 4 steps): 2 s on 4 vCPUs (AMD EPYC).", "PBEsol single point with band energies, 2 runs (3 atoms, 5×5×5 k-mesh): 1 s (bands at 30 k-points) and 1 s (bands at 5 k-points) on 4 vCPUs (AMD EPYC).", "Together these used 24 vCPU-seconds."]}}